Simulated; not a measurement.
{"series": "A free film of a compound in the phase non-polar orthorhombic (Pbcn) with (111) faces, 5 layers of cations thick, at +3% biaxial strain, bare", "what_changes": "the compound", "about": "These values are gathered from the members' own records, and the series may have further members that aren't given here. A pair of members is compared in the methods that have both. The methods disagree on it if two put it in opposite orders, each by more than any stated margin, and it's otherwise too close to tell if one is within that margin. Signs are counted likewise. A percentage is null where the mean size is within the margin. Agreement between methods doesn't show that they're right.", "quantities": [{"quantity": "the mean surface energy of its two faces, in J/m²", "methods_and_checks": ["Single points, in VASP unless another code is named, on r²SCAN+rVV10 structures that the learned potential PET-MAD searched, at 0 K with static nuclei. One-shot HSE06 is HSE06's energy and levels on r²SCAN+rVV10's orbitals, without self-consistency. r²SCAN+rVV10's bare surface energies, as means over Wulff shapes, against 17 measured on oxides, nearly all by calorimetry on powders: 28% off on average (our mark is 25%), and 7 are too large in size; the changes between them are 79% off (mark 50%), and 37 of 49 go the right way. This missed our marks. The measurements disagree too: monoclinic ZrO2 has 3.45 J/m² by its heat of solution (Radha et al., 2009), and 1.93 by that of adsorbing water (Drazin and Castro, 2015). r²SCAN+rVV10's shifts of the outer atoms, against 18 from diffraction on TiO2, Al2O3, MgO and ZnO: 64% off on average (our mark is 40%), and 12 are too large in size; 16 of 18 have the right sign. This missed our marks. A search with twice the effort, from another seed, found a lower form, by over 0.02 J/m², in 0 of 40 bare films that keep their phase. The largest gain was 0.00 J/m², or 0% of their mean surface energy. The records give the forms so found, but a film with no such start may have missed as much."], "members": [{"member": "HfO2", "note": "A film that we count as having left this phase is 0.24 J/m² lower in r²SCAN+rVV10. Any faces with which it leaves its phase are passed over, so its faces needn't be those that it has at other thicknesses.", "r²SCAN+rVV10": 1.673, "r²SCAN": 1.46, "PBEsol": 1.347, "LDA": 1.537, "one-shot HSE06": 1.329}, {"member": "Hf0.5Zr0.5O2", "note": "A film that we count as having left this phase is 0.27 J/m² lower in r²SCAN+rVV10. Any faces with which it leaves its phase are passed over, so its faces needn't be those that it has at other thicknesses.", "r²SCAN+rVV10": 1.588, "r²SCAN": 1.378, "PBEsol": 1.28, "LDA": 1.48, "one-shot HSE06": 1.26}], "agreement": {"margin": 0.02, "all methods": {"on_each_member's_sign": {"agree": 2, "disagree": 0}, "on_each_pair's_order": {"agree": 1, "disagree": 0}}, "r²SCAN against r²SCAN+rVV10": {"on_each_member's_sign": {"agree": 2, "disagree": 0}, "on_each_pair's_order": {"agree": 1, "disagree": 0}, "mean_difference": -0.212, "mean_absolute_difference_as_percent_of_the_mean_size": 13.0, "mean_absolute_difference_in_changes_between_members_as_percent_of_their_mean_size": 3.5}, "PBEsol against r²SCAN+rVV10": {"on_each_member's_sign": {"agree": 2, "disagree": 0}, "on_each_pair's_order": {"agree": 1, "disagree": 0}, "mean_difference": -0.317, "mean_absolute_difference_as_percent_of_the_mean_size": 19.4, "mean_absolute_difference_in_changes_between_members_as_percent_of_their_mean_size": 21.2}, "LDA against r²SCAN+rVV10": {"on_each_member's_sign": {"agree": 2, "disagree": 0}, "on_each_pair's_order": {"agree": 1, "disagree": 0}, "mean_difference": -0.122, "mean_absolute_difference_as_percent_of_the_mean_size": 7.5, "mean_absolute_difference_in_changes_between_members_as_percent_of_their_mean_size": 32.9}, "one-shot HSE06 against r²SCAN+rVV10": {"on_each_member's_sign": {"agree": 2, "disagree": 0}, "on_each_pair's_order": {"agree": 1, "disagree": 0}, "mean_difference": -0.336, "mean_absolute_difference_as_percent_of_the_mean_size": 20.6, "mean_absolute_difference_in_changes_between_members_as_percent_of_their_mean_size": 18.8}}}, {"quantity": "the film's energy over the compound's usual crystal, in meV per cation", "methods_and_checks": ["Single points, in VASP unless another code is named, on r²SCAN+rVV10 structures that the learned potential PET-MAD searched, at 0 K with static nuclei. One-shot HSE06 is HSE06's energy and levels on r²SCAN+rVV10's orbitals, without self-consistency. r²SCAN+rVV10's bare surface energies, as means over Wulff shapes, against 17 measured on oxides, nearly all by calorimetry on powders: 28% off on average (our mark is 25%), and 7 are too large in size; the changes between them are 79% off (mark 50%), and 37 of 49 go the right way. This missed our marks. The measurements disagree too: monoclinic ZrO2 has 3.45 J/m² by its heat of solution (Radha et al., 2009), and 1.93 by that of adsorbing water (Drazin and Castro, 2015). r²SCAN+rVV10's shifts of the outer atoms, against 18 from diffraction on TiO2, Al2O3, MgO and ZnO: 64% off on average (our mark is 40%), and 12 are too large in size; 16 of 18 have the right sign. This missed our marks. A search with twice the effort, from another seed, found a lower form, by over 0.02 J/m², in 0 of 40 bare films that keep their phase. The largest gain was 0.00 J/m², or 0% of their mean surface energy. The records give the forms so found, but a film with no such start may have missed as much."], "members": [{"member": "HfO2", "note": "A film that we count as having left this phase is 0.24 J/m² lower in r²SCAN+rVV10. Any faces with which it leaves its phase are passed over, so its faces needn't be those that it has at other thicknesses.", "r²SCAN+rVV10": 723.2, "r²SCAN": 616.8, "PBEsol": 625.0, "LDA": 772.1, "one-shot HSE06": 553.9}, {"member": "Hf0.5Zr0.5O2", "note": "A film that we count as having left this phase is 0.27 J/m² lower in r²SCAN+rVV10. Any faces with which it leaves its phase are passed over, so its faces needn't be those that it has at other thicknesses.", "r²SCAN+rVV10": 702.4, "r²SCAN": 601.3, "PBEsol": 616.6, "LDA": 759.0, "one-shot HSE06": 548.3}], "agreement": {"margin": 3.0, "all methods": {"on_each_member's_sign": {"agree": 2, "disagree": 0}, "on_each_pair's_order": {"agree": 1, "disagree": 0}}, "r²SCAN against r²SCAN+rVV10": {"on_each_member's_sign": {"agree": 2, "disagree": 0}, "on_each_pair's_order": {"agree": 1, "disagree": 0}, "mean_difference": -104.0, "mean_absolute_difference_as_percent_of_the_mean_size": 14.6, "mean_absolute_difference_in_changes_between_members_as_percent_of_their_mean_size": 25.5}, "PBEsol against r²SCAN+rVV10": {"on_each_member's_sign": {"agree": 2, "disagree": 0}, "on_each_pair's_order": {"agree": 1, "disagree": 0}, "mean_difference": -92.0, "mean_absolute_difference_as_percent_of_the_mean_size": 12.9, "mean_absolute_difference_in_changes_between_members_as_percent_of_their_mean_size": 59.6}, "LDA against r²SCAN+rVV10": {"on_each_member's_sign": {"agree": 2, "disagree": 0}, "on_each_pair's_order": {"agree": 1, "disagree": 0}, "mean_difference": 52.8, "mean_absolute_difference_as_percent_of_the_mean_size": 7.4, "mean_absolute_difference_in_changes_between_members_as_percent_of_their_mean_size": 37.0}, "one-shot HSE06 against r²SCAN+rVV10": {"on_each_member's_sign": {"agree": 2, "disagree": 0}, "on_each_pair's_order": {"agree": 1, "disagree": 0}, "mean_difference": -162.0, "mean_absolute_difference_as_percent_of_the_mean_size": 22.7, "mean_absolute_difference_in_changes_between_members_as_percent_of_their_mean_size": 73.1}}}, {"quantity": "the film's gap, in eV", "methods_and_checks": ["Single points, in VASP unless another code is named, on r²SCAN+rVV10 structures that the learned potential PET-MAD searched, at 0 K with static nuclei. One-shot HSE06 is HSE06's energy and levels on r²SCAN+rVV10's orbitals, without self-consistency. The crystals' ionisation energies in HSE06, one-shot or self-consistent, against 9 from photoemission on oxides and GaN: 7% off on average (our mark is 10%), and 3 are too large in size; the changes between them are 71% off (mark 50%), and 24 of 27 go the right way. This missed our marks. A search with twice the effort, from another seed, found a lower form, by over 0.02 J/m², in 0 of 40 bare films that keep their phase. The largest gain was 0.00 J/m², or 0% of their mean surface energy. The records give the forms so found, but a film with no such start may have missed as much. One-shot gaps are wider than self-consistent ones by 10% in TiO2, 32% in CeO2, and within 5% of them in our other compounds that had both."], "members": [{"member": "HfO2", "note": "A film that we count as having left this phase is 0.24 J/m² lower in r²SCAN+rVV10. Any faces with which it leaves its phase are passed over, so its faces needn't be those that it has at other thicknesses.", "r²SCAN+rVV10": 4.34, "one-shot HSE06": 5.56}, {"member": "Hf0.5Zr0.5O2", "note": "A film that we count as having left this phase is 0.27 J/m² lower in r²SCAN+rVV10. Any faces with which it leaves its phase are passed over, so its faces needn't be those that it has at other thicknesses.", "r²SCAN+rVV10": 4.13, "one-shot HSE06": 5.34}], "agreement": {"margin": 0.05, "one-shot HSE06 against r²SCAN+rVV10": {"on_each_member's_sign": {"agree": 2, "disagree": 0}, "on_each_pair's_order": {"agree": 1, "disagree": 0}, "mean_difference": 1.21, "mean_absolute_difference_as_percent_of_the_mean_size": 28.7, "mean_absolute_difference_in_changes_between_members_as_percent_of_their_mean_size": 4.8}}}, {"quantity": "the crystal's ionisation energy through the film's faces, as their mean, in eV", "methods_and_checks": ["Single points, in VASP unless another code is named, on r²SCAN+rVV10 structures that the learned potential PET-MAD searched, at 0 K with static nuclei. One-shot HSE06 is HSE06's energy and levels on r²SCAN+rVV10's orbitals, without self-consistency. The crystals' ionisation energies in HSE06, one-shot or self-consistent, against 9 from photoemission on oxides and GaN: 7% off on average (our mark is 10%), and 3 are too large in size; the changes between them are 71% off (mark 50%), and 24 of 27 go the right way. This missed our marks. A search with twice the effort, from another seed, found a lower form, by over 0.02 J/m², in 0 of 40 bare films that keep their phase. The largest gain was 0.00 J/m², or 0% of their mean surface energy. The records give the forms so found, but a film with no such start may have missed as much. One-shot gaps are wider than self-consistent ones by 10% in TiO2, 32% in CeO2, and within 5% of them in our other compounds that had both."], "members": [{"member": "HfO2", "note": "A film that we count as having left this phase is 0.24 J/m² lower in r²SCAN+rVV10. Any faces with which it leaves its phase are passed over, so its faces needn't be those that it has at other thicknesses.", "r²SCAN+rVV10": 7.6, "one-shot HSE06": 8.35}, {"member": "Hf0.5Zr0.5O2", "note": "A film that we count as having left this phase is 0.27 J/m² lower in r²SCAN+rVV10. Any faces with which it leaves its phase are passed over, so its faces needn't be those that it has at other thicknesses.", "r²SCAN+rVV10": 7.46, "one-shot HSE06": 8.21}], "agreement": {"margin": 0.05, "one-shot HSE06 against r²SCAN+rVV10": {"on_each_member's_sign": {"agree": 2, "disagree": 0}, "on_each_pair's_order": {"agree": 1, "disagree": 0}, "mean_difference": 0.75, "mean_absolute_difference_as_percent_of_the_mean_size": 10.0, "mean_absolute_difference_in_changes_between_members_as_percent_of_their_mean_size": 0.0}}}, {"quantity": "the mean surface stress, in N/m", "methods_and_checks": ["Single points, in VASP unless another code is named, on r²SCAN+rVV10 structures that the learned potential PET-MAD searched, at 0 K with static nuclei. One-shot HSE06 is HSE06's energy and levels on r²SCAN+rVV10's orbitals, without self-consistency. It hasn't been checked against measurements. A search with twice the effort, from another seed, found a lower form, by over 0.02 J/m², in 0 of 40 bare films that keep their phase. The largest gain was 0.00 J/m², or 0% of their mean surface energy. The records give the forms so found, but a film with no such start may have missed as much."], "members": [{"member": "HfO2", "note": "A film that we count as having left this phase is 0.24 J/m² lower in r²SCAN+rVV10. Any faces with which it leaves its phase are passed over, so its faces needn't be those that it has at other thicknesses.", "r²SCAN+rVV10": 0.77}, {"member": "Hf0.5Zr0.5O2", "note": "A film that we count as having left this phase is 0.27 J/m² lower in r²SCAN+rVV10. Any faces with which it leaves its phase are passed over, so its faces needn't be those that it has at other thicknesses.", "r²SCAN+rVV10": 0.91}]}]}